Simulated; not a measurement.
{"formula": "C11H13NO", "space_group": "P2_1", "property": "band gap", "method": {"name": "HSE06, without phonons or spin–orbit coupling, but for the values that name the coupling", "program": "dft", "known_error": "In our tests on crystals of molecules or rare-gas atoms, HSE06's gap was 2 to 4.6 eV narrower than our G₀W₀'s and 3.8 narrower than one measured band gap, though 0.3 above one edge of absorption."}, "notes": ["Coordinates of k are in the reciprocal axes of the conventional cell."], "values": {"band_gap_eV": 4.7, "gap_type": "indirect", "valence_top_at": "Γ", "conduction_bottom_at": "zone-boundary point k = (0.5, 0, −0.5)", "least_direct_gap_eV": 4.78, "least_direct_gap_at": "Γ", "band_gap_with_spin_orbit_eV": 4.7}, "structure": {"cell": {"a": 6.246, "b": 8.293, "c": 8.93, "beta": 106.58}, "sites": [["C", "2a", 0.0175, 0, 0.1821], ["C", "2a", 0.0425, 0.9086, 0.0581], ["C", "2a", 0.0775, 0.1043, 0.6816], ["C", "2a", 0.1341, 0.2162, 0.5628], ["C", "2a", 0.1444, 0.3867, 0.0699], ["C", "2a", 0.1667, 0.659, 0.6784], ["C", "2a", 0.189, 0.5677, 0.8237], ["C", "2a", 0.1834, 0.0447, 0.3337], ["C", "2a", 0.3518, 0.4532, 0.0746], ["C", "2a", 0.3761, 0.5456, 0.9506], ["C", "2a", 0.3814, 0.2544, 0.6019], ["H", "2a", 0.0423, 0.329, 0.5586], ["H", "2a", 0.1031, 0.5879, 0.3459], ["H", "2a", 0.1289, 0.3175, 0.1691], ["H", "2a", 0.1366, 0.1554, 0.7989], ["H", "2a", 0.1557, -0.0133, 0.6809], ["H", "2a", 0.2011, 0.8541, 0.0598], ["H", "2a", 0.2434, 0.9386, 0.4073], ["H", "2a", 0.3307, 0.1074, 0.3187], ["H", "2a", 0.4161, 0.3341, 0.5146], ["H", "2a", 0.4347, 0.3133, 0.7158], ["H", "2a", 0.4819, 0.1455, 0.6074], ["H", "2a", 0.4928, 0.4301, 0.1757], ["H", "2a", 0.4652, 0.0999, 0.048], ["O", "2a", 0.3129, 0.732, 0.6375], ["N", "2a", 0.0525, 0.1492, 0.4055]], "relaxed_in": "r²SCAN+rVV10", "starting_structure": "a measured one from the Crystallography Open Database"}, "ground_state": {"method": "r²SCAN+rVV10", "program": "dft", "energy_above_hull_meV_per_atom": 121, "band_gap_eV": 3.79, "magnetic_order": "none"}, "notes_on_the_results": {"notes": ["Spin–orbit coupling doesn't change the gap in r²SCAN on this structure, and so is taken not to change HSE06's.", "The remaining notes are on the crystal's structure and ground state.", "Its volume ends 6% smaller than in the measured structure from which it began. The calculation leaves out thermal and zero-point expansion."]}, "run_times": {"this_property": ["HSE06 single point with band energies (52 atoms, 12 k-points, bands at 6 k-points): 22 s on 16 vCPUs (Intel Xeon).", "r²SCAN single point, 2 runs (52 atoms): 7 s (24 k-points) and 22 s (90 k-points) on 16 vCPUs (AMD EPYC).", "r²SCAN single point with band energies, 2 runs (52 atoms, 24 k-points): 13 s (bands at 28 k-points) and 27 s (bands at 96 k-points) on 16 vCPUs (AMD EPYC).", "r²SCAN+SOC single point with band energies (52 atoms, 24 k-points, with a search for the band edges over many further k-points): 79 s on 16 vCPUs (AMD EPYC).", "Together these used 45 vCPU-minutes.", "Of these, the runs added for a study of the band edges with spin–orbit coupling (methods run: r²SCAN, r²SCAN+SOC) used 39 vCPU-minutes.", "A calculation may also rest on runs that weren't added for it."]}}